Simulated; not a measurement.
{"formula": "Ba3PdIn3Sn2", "space_group": "P-62m", "property": "electric field gradients and quadrupole couplings", "method": {"name": "r²SCAN", "program": "our DFT code", "known_error": "In our tests on 74 crystals, 83 quadrupole couplings of various elements lay typically 10% from the measured ones, and within 25% four times in five, though small ones can be far off."}, "notes": ["The gradients are for atoms at rest. Vzz is the tensor's principal value of largest size. A coupling is the size of eQVzz/h, for the isotope's tabulated quadrupole moment Q (Stone, IAEA, INDC(NDS)-0833, 2021).", "Spin–orbit coupling is left out, which can move the gradients at and beside In and Sn. In our tests it moved some heavy elements' by next to nothing, and Bi's in Bi₂Se₃ by over half.", "The gradient at Pd is what is left of large parts that cancel. In our repeats of gradients over 0.3 × 10²¹ V/m² that passed our other checks, our DFT code's and VASP's sizes differed by over a quarter at 3 of 36 sites of Pd and 12 of 55 of Pt."], "caution": "Some of these results are doubtful; see the notes after them.", "values": {"sites": {"Ba": {"Vzz_1e21_V_per_m2": 5.81, "asymmetry": 0.08, "isotope": "137Ba", "quadrupole_coupling_size_MHz": 33.2, "highest_NQR_line_MHz": 16.6}, "Pd": {"Vzz_1e21_V_per_m2": -6.04, "asymmetry": 0.0, "isotope": "105Pd", "quadrupole_coupling_size_MHz": 96.4, "highest_NQR_line_MHz": 28.9}, "In": {"Vzz_1e21_V_per_m2": -4.7, "asymmetry": 0.42, "Vzz_axis": "along c", "isotope": "115In", "quadrupole_coupling_size_MHz": 87.7, "highest_NQR_line_MHz": 14.4}, "Sn": {"Vzz_1e21_V_per_m2": -30.9, "asymmetry": 0.0}}}, "structure": {"cell": {"a": 8, "c": 5.078}, "sites": [["Ba", "3f", 0.4028, 0, 0], ["Pd", "1a", 0, 0, 0], ["In", "3g", 0.7745, 0, 0.5], ["Sn", "2d", "1/3", "2/3", 0.5]], "relaxed_in": "r²SCAN", "starting_structure": "a calculated one from the Alexandria database"}, "ground_state": {"method": "r²SCAN", "program": "our DFT code", "energy_above_hull_meV_per_atom": 103, "magnetic_order": "none"}, "notes_on_the_results": {"notes": ["At In, a coarser mesh of k-points changes the gradient by 7%.", "By Löwdin's projections, In's p orbital along the axis of Vzz holds 0.73 electrons, and the two across it 0.62 each on average. These counts move charge from anions to cations, so they compare only between sites with like neighbours, and to about 0.03 electron. In our tests an imbalance of under 0.2 electron followed the gradient poorly.", "At Ba, Pd and Sn, a coarser mesh of k-points may change the gradient by up to a quarter, or by 0.04 × 10²¹ V/m² where it is small."]}, "run_times": {"this_property": ["Our DFT code, r²SCAN single point with electric field gradients (9 atoms, 1,600 k-points): 30 s on 16 vCPUs (Intel Xeon).", "Our DFT code, r²SCAN single point with electric field gradients (9 atoms, 832 k-points): 63 s on 4 vCPUs (Intel Xeon).", "Our DFT code, r²SCAN single point (9 atoms, 360 k-points): 56 s on 4 vCPUs (Intel Xeon).", "Together these used 16 vCPU-minutes."]}}